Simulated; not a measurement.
{"formula": "ScNb2Mn9", "space_group": "C2/m", "property": "magnetic moments under pressure", "method": {"name": "r²SCAN, from cells of slightly less and more volume with the shape and atoms relaxed, at 0 K", "program": "dft", "known_error": "In our tests of r²SCAN on three strongly magnetic metals, the net moment's fall with pressure was within 12% of the measured one in two of them, but three times too small in YFe₂, and in 29 crystals whose d ln m/d ln V was 1 or more, another meta-GGA found no magnetic order in half, and typically differed by a factor of two in the rest."}, "notes": ["r²SCAN can give V, Cr or Mn moments that are too large, or that the real metal lacks, and may then make it far too soft. In one test, on ten metals in which a third or more of the atoms were of those elements and had at least 1 μB, three bulk moduli were 24 to 43% below the measured ones, and the rest within 18%.", "The remaining notes are on the crystal's structure and ground state.", "r²SCAN can give a metal moments that are too large, or that the real one lacks, and can choose the wrong order.", "r²SCAN's large moments on Mn made several metals' volumes over 5% too large in our tests."], "values": {"log_moment_slope_with_log_volume": 1.42, "hydrostatic_bulk_modulus_GPa": 80.1}, "structure": {"cell": {"a": 8.708, "b": 5.111, "c": 8.675, "beta": 110.2}, "sites": [["Sc", "2a", 0, 0, 0], ["Nb", "4i", 0.1295, 0, 0.4255], ["Mn", "2d", 0, 0.5, 0.5], ["Mn", "4i", 0.3367, 0, 0.0111], ["Mn", "4i", 0.407, 0, 0.733], ["Mn", "8j", 0.1729, 0.2476, 0.7446]], "relaxed_in": "r²SCAN", "starting_structure": "a calculated one from the Alexandria database"}, "ground_state": {"method": "r²SCAN", "program": "dft", "energy_above_hull_meV_per_atom": 69, "magnetic_order": "antiferromagnetic"}, "notes_on_the_results": {"notes": ["With 2% less and more volume (steps of 0.02 in ln V), and the shape and atoms relaxed, in the same magnetic order, the pressure changes by +1.65 and −1.56 GPa, which is a bulk modulus of 80.1 GPa. Each 1% of volume changes a by 0.32%, b by 0.34% and c by 0.32%, and the angles too.", "The integral of the spin density's size, which is 2.61 μB per atom, changes by −2.94% when squeezed and by +2.74% when stretched, so d ln m/d ln V is 1.42.", "The remaining notes are on the crystal's structure and ground state.", "The crystal's relaxation began in space group R-3m with 12 atoms in the primitive cell, and didn't keep that symmetry."]}, "run_times": {"this_property": ["r²SCAN relaxation in a fixed cell, 7 runs (24 atoms, 270 k-points, spin-polarised): from 2.1 min (4 steps) to 8.8 min (6 steps) on 16 vCPUs, summing to 38 min."]}}